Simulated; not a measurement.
{"formula": "RbCaF3", "space_group": "Pm-3m", "property": "relaxed structure and ground state", "method": {"name": "PBE", "program": "dft", "in_general": "The crystal is relaxed with density functional theory in a plane-wave PAW code, using PBE, a GGA functional, with spin. DFT starts from a learned potential's guess (PET-MAD or PET-OMat) where that lies near the starting structure, and from the starting structure too where the guess goes far. A few collinear magnetic orders are tried wherever a moment survives, and the relaxation keeps the starting symmetry unless such an order lowers it. All this is at 0 K, for perfectly ordered crystals, without zero-point energy, spin–orbit coupling, a Hubbard U or long-range dispersion forces."}, "values": {"volume_Å3_per_atom": 18.4, "density_g_per_cm3": 3.3, "formation_energy_eV_per_atom": -3.447, "band_gap_eV": 6.41, "least_direct_gap_eV": 6.56, "magnetic_order": "none"}, "structure": {"cell": {"a": 4.514}, "sites": [["Rb", "1a", 0, 0, 0], ["Ca", "1b", 0.5, 0.5, 0.5], ["F", "3c", 0, 0.5, 0.5]], "relaxed_in": "PBE", "starting_structure": "a measured one from the Crystallography Open Database", "before_relaxation": {"space_group": "Pm-3m", "cell": {"a": 4.445}, "sites": [["Rb", "1a", 0, 0, 0], ["Ca", "1b", 0.5, 0.5, 0.5], ["F", "3c", 0, 0.5, 0.5]]}}, "measured": ["Measured at an unlisted temperature: a = 4.445 Å (Journal of Physics C 14, 1713, 1981; COD 1530112). The relaxed volume is 4.7% larger."], "notes_on_the_results": {"notes": ["Relaxed RbCaF₃: space group Pm-3m, 5 atoms in the primitive cell, 18.40 Å³ per atom, 3.30 g/cm³", "Neighbours: Rb has 12 F at 3.19 Å [RbF₁₂ cuboctahedron]. Ca has 6 F at 2.26 Å [CaF₆ octahedron]. F has 2 Ca at 2.26 Å (180° apart) and 4 Rb at 3.19 Å. The shortest Rb–Ca distance is 3.91 Å.", "Formation energy: −3.447 eV per atom, from bcc Rb (space group Im-3m), fcc Ca (space group Fm-3m) and F₂ molecules.", "Magnetism: no moments survive from a start with parallel spins.", "Band gap (PBE): 6.41 eV, indirect, from R to Γ. The least direct gap is 6.56 eV, at Γ."]}, "run_times": {"this_calculation": ["PBE single point, 2 runs (5 atoms): 3 s (500 k-points) and 4 s (5×5×5 k-mesh, spin-polarised) on 4 vCPUs (Intel Xeon).", "PBE relaxation (5 atoms, 5×5×5 k-mesh, 4 steps): 5 s on 4 vCPUs (Intel Xeon).", "PBE single point with band energies, 2 runs (5 atoms, 5×5×5 k-mesh): 3 s (bands at 52 k-points) and 3 s (bands at 16 k-points) on 4 vCPUs (Intel Xeon).", "Together these used 72 vCPU-seconds."]}}